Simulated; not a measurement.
{"formula": "La3CeO4Se3", "space_group": "Amm2", "property": "band gap", "method": {"name": "HSE06, without phonons or spin–orbit coupling", "program": "dft", "known_error": "We have no test on such magnets, and in our tests on 44 magnetic insulators of 3d metals HSE06 missed the measured gap by 0.7 eV on average."}, "notes": ["Whether the gap is direct is judged in the zone of the magnetic cell, which is twice as large as the crystal's primitive cell and folds its bands.", "The remaining notes are on the crystal's structure and ground state.", "r²SCAN leaves the 4f electron of trivalent Ce at the Fermi level, which can make an insulator a metal. A partly filled 4f shell has several states in r²SCAN, and a calculation can end in one that is up to 0.1 eV per atom above the lowest.", "Without a U, r²SCAN can turn an insulating oxide or halide with moments into a metal.", "r²SCAN can give a metal moments that are too large, or that the real one lacks, and can choose the wrong order."], "caution": "The crystal's structure or ground state is in some doubt; see the notes after the results.", "structure": {"cell": {"a": 8.555, "b": 4.091, "c": 13.187}, "sites": [["La", "2a", 0, 0, 0], ["La", "4c", 0.2374, 0, 0.3145], ["Ce", "2b", 0.5, 0, 0.9806], ["O", "2a", 0, 0, 0.4128], ["O", "2b", 0.5, 0, 0.3847], ["O", "4c", 0.2459, 0, 0.9109], ["Se", "2a", 0, 0, 0.6891], ["Se", "4c", 0.3542, 0, 0.6406]], "relaxed_in": "r²SCAN", "starting_structure": "a calculated one from the Open Quantum Materials Database"}, "values": {"band_gap_eV": 1.9, "gap_type": "direct", "least_direct_gap_eV": 1.9}, "ground_state": {"method": "r²SCAN", "program": "dft", "energy_above_hull_meV_per_atom": 13, "band_gap_eV": 0.0, "magnetic_order": "antiferromagnetic", "kind_of_order_is_decided_in_this_method": false}, "notes_on_the_results": {"notes": ["The structure was relaxed as a metal's, since r²SCAN leaves it no gap.", "The remaining notes are on the crystal's structure and ground state.", "The magnetic order is undecided, since the states that were compared may fill their orbitals differently.", "The ground state's Fermi level lies about 0.2 eV above a gap of about 1.7 eV, with 2 electrons between them for every 22 atoms."]}, "run_times": {"this_property": ["HSE06 single point with band energies (22 atoms, 48 k-points, bands at 3 k-points, spin-polarised): 2.2 h on 32 vCPUs (AMD EPYC)."]}}